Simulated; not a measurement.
{"formula": "ZnMnIn2Br6", "space_group": "P1", "property": "orbital make-up of the electronic states", "method": {"name": "r²SCAN+U+rVV10 (U = 1.7 eV on Mn), with Löwdin's projections of the states", "program": "our DFT code", "known_error": "In our tests on eleven compounds of Cr to Ni, VASP's U, which acts on other orbitals than our DFT code's, gave the d states 1 to 9 points more of the valence edge, in one made the lowest empty state another band's, and moved the d states' centre up by up to 0.4 eV and the anion's p down by up to 0.6 in the five where those were compared, while another choice of orbitals often changes a share by 10 to 60% of itself."}, "notes": ["Our DFT code projects the states on free atoms' orbitals, made orthogonal by Löwdin's method, and our own script averages over energy, so counts and shares are approximate.", "A shell's centre is the mean energy of the middle 80% of its filled states, over all its element's atoms, and its marks are the means around their 10% and 90% points. Its count includes its share of the bonds, so a formally empty shell has one too.", "In our tests against measurement (in arXiv:1505.05245 and arXiv:2007.11150), r²SCAN put the d states of Zn and Cd 1.6 to 3.2 eV too high.", "Energies are from the valence-band top, and states are counted down to −12 eV, or −17 for Zn 3d, In 5s, In 5p and Br 4p. A shell may have gaps between its marks, so its centre is a mean and needn't be a level. Weight in a distant band can pull a mark far out, and the centre too.", "The U lowers the filled states of the shell that it acts on and raises the empty ones, so these figures depend on its size.", "The shares of the highest filled and the lowest empty state are means over any states that are degenerate with them. Those within 0.3 eV can differ, since a flatter band nearby can outweigh that state.", "The rest of the states lies in shells that aren't named, such as most elements' outer s, or in no orbital, as between the atoms. Most metals' empty p shells aren't projected on, so their neighbours' counts and shares take in part of that weight.", "These states are calculated without spin–orbit coupling, which would split Br 4p and In 5p.", "The remaining notes are on the crystal's structure and ground state.", "In our tests on five chlorides and bromides, the gap in r²SCAN with a U was up to 1.5 eV too narrow.", "r²SCAN+U+rVV10 can choose the wrong magnetic order, or give one to a crystal that really has none."], "caution": "The crystal's structure or ground state is in some doubt; see the notes after the results.", "structure": {"cell": {"a": 6.792, "b": 7.786, "c": 7.793, "alpha": 59.75, "beta": 71.36, "gamma": 70.31}, "sites": [["Zn", "1a", 0, 0, 0], ["Mn", "1a", 0.5059, 0.6986, 0.2939], ["In", "1a", 0.3847, 0.3251, 0.1275], ["In", "1a", 0.8899, 0.8287, 0.6341], ["Br", "1a", 0.3536, 0.3951, 0.4799], ["Br", "1a", 0.3721, 0.9002, 0.49], ["Br", "1a", 0.3878, 0.9064, 0.9522], ["Br", "1a", 0.8504, 0.1855, 0.7059], ["Br", "1a", 0.8749, 0.1803, 0.2016], ["Br", "1a", 0.9068, 0.6636, 0.1851]], "relaxed_in": "r²SCAN+U+rVV10 (U = 1.7 eV on Mn)", "starting_structure": "a calculated one from the Alexandria database"}, "values": {"filled_shells": {"Zn 3d": {"electrons_per_atom": 10.0, "centre_eV": -6.16, "lower_mark_eV": -6.3, "upper_mark_eV": -5.5}, "Mn 3d": {"electrons_per_atom": 5.2, "centre_eV": -3.33, "lower_mark_eV": -4.2, "upper_mark_eV": -1.1}, "In 5s": {"electrons_per_atom": 1.9, "centre_eV": -2.03, "lower_mark_eV": -4.2, "upper_mark_eV": -0.1}, "In 5p": {"electrons_per_atom": 0.8, "centre_eV": null, "lower_mark_eV": null, "upper_mark_eV": -0.3}, "Br 4p": {"electrons_per_atom": 5.5, "centre_eV": -2.13, "lower_mark_eV": -4.1, "upper_mark_eV": -0.7}}, "shares_within_0.3_eV_of_the_valence_band_top_percent": {"Br 4p": 49, "In 5s": 41, "In 5p": 7, "Mn 3d": 2, "the rest": 1}, "shares_within_0.3_eV_of_the_conduction_band_bottom_percent": {"In 5p": 55, "Mn 3d": 21, "Br 4p": 7, "In 5s": 1, "the rest": 16}, "shares_of_the_highest_filled_state_percent": {"Br 4p": 53, "In 5s": 38, "In 5p": 6, "Mn 3d": 2, "the rest": 1}, "shares_of_the_lowest_empty_state_percent": {"In 5p": 77, "Br 4p": 6, "Mn 3d": 5, "In 5s": 1, "the rest": 12}}, "ground_state": {"method": "r²SCAN+U+rVV10", "program": "our DFT code", "energy_above_hull_meV_per_atom": 61, "magnetic_order": "antiferromagnetic"}, "notes_on_the_results": {"notes": ["Part of In 5p lies far down, among the s bands, which pull its lower mark down to −14.4 eV, and can pull its centre too, which comes out at −3.72 eV, so neither is given as a value.", "The remaining notes are on the crystal's structure and ground state.", "The crystal's relaxation moved far from the starting structure."]}, "run_times": {"this_property": ["Our DFT code, r²SCAN+U+rVV10 single point with density of states (20 atoms, 48 k-points, 360-point k-mesh for the density of states, spin-polarised): 6.3 min on 16 vCPUs (Intel Xeon)."]}}